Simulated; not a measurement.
{"formula": "MgGa2GeN4", "space_group": "I-42m", "property": "effective masses", "method": {"name": "r²SCAN without spin–orbit coupling or phonons, as the bare bands' conductivity masses, averaged over each edge's carriers at 300 K", "program": "The DFT code and BoltzTraP2 26.3.1", "known_error": "In our tests against HSE06 with spin–orbit coupling, r²SCAN's mean masses were 8% off for the electrons of 12 semiconductors and 13% off for the holes of nine, which were mostly too light."}, "notes": ["A carrier's mass is the harmonic mean over directions.", "The distance to the next band is the least at one k-point, among the states within 0.1 eV of the edge.", "The remaining notes are on the crystal's structure and ground state.", "The gap in r²SCAN is typically 20 to 30% too narrow, by our tests."], "structure": {"cell": {"a": 4.574, "c": 8.814}, "sites": [["Mg", "2a", 0, 0, 0], ["Ga", "4d", 0, 0.5, 0.25], ["Ge", "2b", 0, 0, 0.5], ["N", "8i", 0.2319, 0.2319, 0.3742]], "relaxed_in": "r²SCAN", "starting_structure": "a calculated one from the Alexandria database"}, "values": {"electron_mass_mₑ": 0.22, "electron_masses_by_direction_mₑ": {"in the ab plane": 0.22, "along c": 0.21}, "electron_density_of_states_mass_mₑ": 0.21, "effective_density_of_conduction_states_at_300_K_per_cm3": 2.4e+18, "conduction_bottom_at": "Γ", "distance_to_the_next_conduction_band_eV": 1.14, "hole_mass_mₑ": 1.1, "hole_masses_by_direction_mₑ": {"in the ab plane": 1.1, "along c": 1.0}, "hole_density_of_states_mass_mₑ": 1.9, "effective_density_of_valence_states_at_300_K_per_cm3": 6.4e+19, "valence_top_at": "Γ", "distance_to_the_next_valence_band_eV": 0.0}, "ground_state": {"method": "r²SCAN", "program": "dft", "energy_above_hull_meV_per_atom": 24, "magnetic_order": "none"}, "run_times": {"this_property": ["r²SCAN single point with band energies, 4 runs (8 atoms, 5×5×5 k-mesh): from 16 s (bands at 66 k-points) to 36 s (bands at 265 k-points) on 4 vCPUs (Intel Xeon), summing to 1.8 min.", "r²SCAN single point with band energies, 2 runs (8 atoms, 5×5×5 k-mesh, bands at 320 k-points): 6 to 7 s each on 16 vCPUs (AMD EPYC).", "BoltzTraP2, band interpolation and Boltzmann transport (8 atoms, 4 bands, 711 irreducible k-points): 36 s on 4 vCPUs (AMD EPYC).", "Together these used 13 vCPU-minutes."]}}